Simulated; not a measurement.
{"formula": "AgGaP2Se6", "space_group": "Pbca", "property": "relaxed structure and formation energy", "method": {"name": "r²SCAN+rVV10", "program": "dft", "known_error": "On layered crystals in our tests, it missed measured formation enthalpies by 0.08 eV per atom and volumes by 1.9% on average. Its competing phases and elements may have used any of our builds. Put on one zero, their energies agreed within 0.13 meV per atom in nine of ten, but about one magnetic run in fifty ended in another state."}, "notes": ["A learned potential took the relaxation's first steps, and DFT finished it. No distortion of lower symmetry was looked for, except any that an order of spins or orbitals brings, so the crystal may be unstable against one.", "The hull is built from a list of measured and predicted phases of these elements, in the same method. Most of those were relaxed by a learned potential and then loosely by DFT, which in a few left the potential's cell as it was.", "In our tests the cohesive energies of 22 transition metals missed by 0.4 eV per atom on average, and a compound carries its elements' errors in proportion.", "A label such as P1 counts that element's sites, in the structure's order.", "r²SCAN+rVV10 puts Cu's and Ag's filled d levels too high, so such a compound's gap is typically 0.6 to 1.1 eV too narrow, and can close."], "structure": {"cell": {"a": 7.482, "b": 12.144, "c": 22.594}, "sites": [["Ag", "8c", 0.1395, 0.0907, 0.0129], ["Ga", "8c", 0.23, 0.633, 0.8416], ["P", "8c", 0.0414, 0.6014, 0.3436], ["P", "8c", 0.2384, 0.133, 0.4123], ["Se", "8c", 0.0308, 0.2333, 0.6917], ["Se", "8c", 0.0386, 0.2352, 0.366], ["Se", "8c", 0.1272, 0.535, 0.9309], ["Se", "8c", 0.1579, 0.7009, 0.4937], ["Se", "8c", 0.1788, 0.0127, 0.1192], ["Se", "8c", 0.1851, 0.5086, 0.2729]], "relaxed_in": "r²SCAN+rVV10", "before_relaxation": {"source": "a measured one from the Crystallography Open Database", "space_group": "Pbca", "cell": {"a": 7.473, "b": 12.169, "c": 22.484}, "sites": [["Ag", "8c", 0.1593, 0.1003, 0.0161], ["Ga", "8c", 0.2292, 0.6348, 0.8417], ["P", "8c", 0.0443, 0.5995, 0.3433], ["P", "8c", 0.2414, 0.1269, 0.4123], ["Se", "8c", 0.0293, 0.2364, 0.6918], ["Se", "8c", 0.0398, 0.2341, 0.3671], ["Se", "8c", 0.1246, 0.5364, 0.9305], ["Se", "8c", 0.1517, 0.696, 0.4933], ["Se", "8c", 0.1756, 0.0094, 0.1203], ["Se", "8c", 0.1885, 0.5063, 0.2726]]}}, "values": {"formation_energy_eV_per_atom": -0.28, "energy_above_hull_meV_per_atom": 0, "cohesive_energy_eV_per_atom": 3.23, "band_gap_eV": 1.89, "gap_is_direct": true, "least_direct_gap_eV": 1.89, "density_g_per_cm3": 4.62, "volume_Å3_per_atom": 25.66, "magnetic_order": "none", "dimensions_of_bonding": 2, "is_polar": false, "nearest_neighbours_Å": {"P–Se": 2.14, "Ga–Se": 2.4, "Ag–Se": 2.6}, "neighbours": {"Ag": "4 Se (2 at 2.60, 1 at 2.63 and 1 at 2.98 Å) and 1 Ag at 3.09 Å [AgSe₄, with angles of 77 to 131°; 1 more Se at 3.57 Å]", "Ga": "4 Se (1 at 2.40, 2 at 2.42 and 1 at 2.46 Å) [GaSe₄ tetrahedron, angles 104 to 116°]", "P1 and P2": "3 Se at 2.14 to 2.24 Å and 1 P at 2.30 Å", "Se1, Se2 and Se6": "1 P at 2.21 to 2.23 Å and 1 Ga at 2.40 to 2.42 Å (P–Se–Ga 90 to 98°)", "Se3": "1 P at 2.24 Å, 1 Ga at 2.46 Å and 1 Ag at 2.63 Å", "Se4": "1 P at 2.16 Å and 2 Ag at 2.60 and 2.98 Å", "Se5": "1 P at 2.14 Å and 1 Ag at 2.60 Å (P–Se–Ag 95°)"}, "lowest_mixture_of_other_formulas": [{"formula": "GaPSe4", "space_group": "P2_1/c", "share_of_atoms": 0.6, "formation_energy_eV_per_atom": -0.347, "structure_is_by_analogy": true}, {"formula": "Ag2PSe3", "space_group": "P2_12_12_1", "share_of_atoms": 0.3, "formation_energy_eV_per_atom": -0.162, "structure_is_from": "the Materials Project"}, {"formula": "PSe", "space_group": "P2_1/c", "share_of_atoms": 0.1, "formation_energy_eV_per_atom": -0.082, "structure_is_from": "the Materials Project"}], "energy_above_that_mixture_meV_per_atom": -15}, "measured": ["Measured at an unlisted temperature: a = 7.473 Å, b = 12.169 Å and c = 22.484 Å (Journal of Alloys and Compounds, 1992; COD 1509346). The relaxed volume is 0.4% larger. In the measured cell, the relaxed fractional coordinates put every atom within 0.21 Å of its measured place.", "Measured: band gap 2.6 eV (α, orthorhombic).", "Measured on AgGaP2Se6 (β, trigonal): density 5.05 g/cm³ (calculated from lattice parameters, X-ray density).", "Measured: volume 25.56 Å³/atom (diffraction)."], "notes_on_the_results": {"notes": ["Through its 4 Se, Ag shares corners with 2 Ag (Ag–Se–Ag 152°), 1 Ga and 4 P. Through its 4 Se, Ga shares corners with 1 Ag and 4 P. Through its 3 Se, P1 shares corners with 1 Ag and 2 Ga. Through its 3 Se, P2 shares corners with 3 Ag and 2 Ga.", "The strongest bonds, judged by their lengths, form layers, and the shortest contact between those is Se–Se at 3.62 Å.", "The formation energy is relative to fcc Ag, α-Ga, black P (measured enthalpies usually start from red P or else from white P, which lies higher) and trigonal Se.", "Another structure of this formula, a measured one (COD 1509347) in space group P-31c, lies 6 meV per atom above the crystal.", "The relaxed crystal is itself among the listed phases, one from the Materials Project, and the Materials Project or the COD lists a sample in its space group.", "No moments survive from a start with parallel spins.", "The band gap is direct, at Γ."]}, "run_times": {"relaxation_and_ground_state": ["The learned potential PET-MAD, first guess at the structure, which DFT may not use (80 atoms): 16 s on 4 vCPUs (Intel Xeon).", "r²SCAN+rVV10 single point (80 atoms, 6 k-points, spin-polarised): 45 s on 16 vCPUs (AMD EPYC).", "r²SCAN+rVV10 relaxation, 2 runs (80 atoms): 2.0 min (24 k-points, 2 steps) and 2.9 min (6 k-points, 10 steps) on 16 vCPUs.", "r²SCAN+rVV10 single point with band energies, 2 runs (80 atoms, 6 k-points): 70 s (bands at 17 k-points) and 3.2 min (bands at 42 k-points) on 16 vCPUs (AMD EPYC).", "r²SCAN+rVV10 single point with band energies (80 atoms, 6 k-points, bands at 6 k-points): 4 s on one H100 GPU.", "Together these used 2.7 vCPU-hours and 4 s of an H100."]}}